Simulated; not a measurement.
{"title": "The binding of P–P pairs in Cu", "host": {"structure": "face-centred cubic", "space_group": "Fm-3m (225)", "sites_in_the_supercell": 108, "its_shortest_side_Å": 10.7}, "method": "Plane-wave PAW DFT in VASP 6.6.1, at 0 K and with no zero-point energy, in one periodic supercell of the ideal crystal. The learned potential PET-MAD proposed starts, and r²SCAN relaxed them. PBEsol and RPBE are single points on those structures, scaled to each one's own volume, and might themselves prefer others. All three share r²SCAN's corrections for a denser k-mesh and for elastic images. Relaxations were at a fixed lattice, at 420 eV on a 2×2×2 shifted mesh. The pairs' began shaken, and any symmetry that they nearly ended with was then made exact. The guests' values are from final single points at 500 eV, on a 4×4×4 shifted mesh, with Gaussian smearing of 0.2 eV extrapolated to none. The denser mesh is 6×6×6 shifted, with r²SCAN's density held, so VASP warns of its stress and forces, which aren't used. The potential relaxed 16 placings of the pair, and r²SCAN 3 of those: the nearest few, and the potential's lowest. So a lower form, or a bound one further apart, can have been missed. Sites are compared without the correction for images, with a replaced atom going to the bulk. No run with a guest had spin.", "definitions": "A binding energy is the total energy of the two lone guests' cells, less that of the pair's cell and the perfect one, so it's positive where they attract. It's corrected for each cell's elastic energy with its periodic images, by point dipoles in an anisotropic continuum, from r²SCAN's stresses and stiffness in all three methods. Each guest is on the site that r²SCAN found lowest for it alone, of those listed as tried, and may shift in a pair. Only the lowest place of each sort is given, and another, such as a second kind of void, can lie within 0.03 eV. The host lacks only the atoms that the guests replace. No further vacancy, antisite or third guest takes part, and nothing precipitates, though any of those may lie far lower. Spins are collinear, with no spin–orbit coupling. A relaxation volume is that by which the free crystal would swell, and a moment is that in the atom's own sphere. A guest's neighbours are the host's atoms up to 0.35 Å beyond its nearest. A lone guest's offset of under 0.1 Å from its site may only be left from a shaken start.", "lab_check": "Pairs of two substitutional guests narrowly missed one of our marks against measurements. For five first-neighbour pairs of In in Cu and Ag, measured by perturbed angular correlation (tabulated by Baumvol et al., Phys. Rev. B 22, 5115), r²SCAN's mean error is 0.032 eV, or 29% of their mean binding, where the mark was 30%. But its mean error in their differences is 78% of the mean difference, where the mark was 70%. The sign is right in those five, and in five of six others of In in Ag (measured by Sternik and Królas). The sixth, In–Mn, attracts in the lab, while r²SCAN finds next to no binding. No other host, and no non-metal guest, was checked.", "known_errors": "The cell's size is probably the largest error. Going from 108 to 256 atoms moved r²SCAN's binding energy of the closest pair by 0.004 eV (2%) for Al–Al in Cu and 0.005 (10%) for Cu–Cu in Al, but by 0.08 (48%) for Ti–O in Al, whose greatest fell by 0.06 (60%). So one of under about 0.1 eV may be the cell's, even where the methods agree. Relaxing at the coarser settings can leave 0.02 eV, which is 20% of a weak binding of 0.1 eV. In five cases, denser meshes moved r²SCAN's by up to 0.024 eV (at most 14% of a case's largest), and the other two methods', with the shared correction, by up to 0.04 (at most 42%). In two, a higher cutoff with harder datasets moved them by up to 0.008 eV (5%). Those tests moved a lone guest's relaxation volume by up to 1.3 Å³ (20%). A harder search with the same potential, from another seed, found no lower pair in 6 of 6 cases. All these tests were in Al or Cu, but for one of the self-consistent mesh in Mo. Halving the smearing moves a binding energy by 0.005 eV on average (5% of a weak one), and by up to 0.025. No second code has repeated these values.", "host's_volume_per_atom_Å³": {"r²SCAN": 11.39, "PBEsol": 11.31, "RPBE": 12.41}, "lone_guests_in_r²SCAN": {"P": {"site": "in place of Cu", "other_sites_tried_eV_above_it": {"between the sites": 2.35}, "neighbours_Å": "12 Cu at 2.53", "off_its_site_Å": 0.0, "Bader_charge": -0.57, "relaxation_volume_Å³": 1.1, "principal_elastic_dipoles_eV": [1.2, 1.2, 1.2]}}, "pairs": [{"distance_Å": 3.11, "binding_energy_eV": {"r²SCAN": -0.092, "PBEsol": -0.111, "RPBE": 0.0}, "of_which_the_corrections_eV": {"for_images": 0.008, "to_the_densest_mesh": 0.003}, "r²SCAN": {"their_sites'_distance_Å": 2.53, "shared_neighbours": 4, "change_in_relaxation_volume_Å³": 1.9, "host's_largest_move_Å": 0.08, "first P": {"neighbours_Å": "1 Cu at 2.32, 4 Cu at 2.42, 2 Cu at 2.55, 4 Cu at 2.64", "off_its_site_Å": 0.29, "Bader_charge": -0.55}, "second P": {"neighbours_Å": "1 Cu at 2.32, 4 Cu at 2.42, 2 Cu at 2.55, 4 Cu at 2.64", "off_its_site_Å": 0.29, "Bader_charge": -0.55}}}, {"distance_Å": 3.71, "binding_energy_eV": {"r²SCAN": 0.026, "PBEsol": 0.004, "RPBE": 0.04}, "of_which_the_corrections_eV": {"for_images": 0.001, "to_the_densest_mesh": 0.0}, "r²SCAN": {"their_sites'_distance_Å": 3.57, "shared_neighbours": 4, "change_in_relaxation_volume_Å³": 0.2, "host's_largest_move_Å": 0.03, "first P": {"neighbours_Å": "4 Cu at 2.49, 4 Cu at 2.53, 4 Cu at 2.58", "off_its_site_Å": 0.07, "Bader_charge": -0.58}, "second P": {"neighbours_Å": "4 Cu at 2.49, 4 Cu at 2.53, 4 Cu at 2.58", "off_its_site_Å": 0.07, "Bader_charge": -0.58}}}, {"distance_Å": 4.42, "binding_energy_eV": {"r²SCAN": -0.047, "PBEsol": -0.04, "RPBE": -0.012}, "of_which_the_corrections_eV": {"for_images": 0.001, "to_the_densest_mesh": -0.01}, "r²SCAN": {"their_sites'_distance_Å": 4.37, "shared_neighbours": 2, "change_in_relaxation_volume_Å³": 0.2, "host's_largest_move_Å": 0.04, "first P": {"neighbours_Å": "1 Cu at 2.50, 2 Cu at 2.51, 4 Cu at 2.53, 3 Cu at 2.54, 2 Cu at 2.55", "off_its_site_Å": 0.03, "Bader_charge": -0.56}, "second P": {"neighbours_Å": "1 Cu at 2.50, 2 Cu at 2.51, 4 Cu at 2.53, 3 Cu at 2.54, 2 Cu at 2.55", "off_its_site_Å": 0.03, "Bader_charge": -0.56}}}], "greatest_binding_energy_of_these_eV": {"r²SCAN": 0.026, "PBEsol": 0.004, "RPBE": 0.04}, "the_methods'_agreement": {"the_closest_form": "repels in r²SCAN and PBEsol; is within 0.02 eV of no binding in RPBE", "each_method's_lowest_form": "attracts in r²SCAN and RPBE; is within 0.02 eV of no binding in PBEsol", "methods_that_prefer_another_form_than_r²SCAN's_by_over_0.02_eV": "none"}, "pairing_constant": {"about": "The number of pairs over the product of the lone guests' numbers, all three counted per host atom, in a dilute solution at equilibrium. It's summed over the listed forms that bind, each by its number of orientations, and has no vibrational or magnetic entropy, so it's good only to an order of magnitude at best. It's less sure where a lone guest rattles on its site, as F does in Cu, whose 24 orientations could as well count as one. The guests may not move fast enough to reach it.", "log10_at_100_°C": {"r²SCAN": 0.8, "PBEsol": 0.5, "RPBE": 1.0}, "log10_at_400_°C": {"r²SCAN": 0.7, "PBEsol": 0.5, "RPBE": 0.8}}, "atoms_near_r²SCAN's_lowest_pair_Å": "P 0.00 0.00 0.00; P -3.71 0.00 0.00; Cu 1.73 1.80 0.00; Cu 1.73 0.00 1.80; Cu -5.43 1.80 0.00; Cu 1.73 -1.80 0.00; Cu -5.43 0.00 1.80; Cu 1.73 0.00 -1.80; Cu -5.43 -1.80 0.00; Cu -5.43 0.00 -1.80; Cu -0.07 1.79 1.79; Cu -3.64 1.79 1.79; Cu -0.07 -1.79 1.79; Cu -0.07 1.79 -1.79; Cu -3.64 -1.79 1.79; Cu -3.64 1.79 -1.79; Cu -0.07 -1.79 -1.79; Cu -3.64 -1.79 -1.79; Cu -1.85 1.80 0.00; Cu -1.85 0.00 1.80; Cu -1.85 -1.80 0.00; Cu -1.85 0.00 -1.80", "doubts": ["Each guest replaces an atom of its own. The two weren't tried in place of a single atom, which may be lower."], "run_times": ["a reference's energy against its size, by r²SCAN in VASP (1 atoms): 138 s on 32 vCPUs (AMD EPYC).", "a reference's energy against its size, by PBEsol in VASP (1 atoms): 50 s on 32 vCPUs (AMD EPYC).", "a reference's energy against its size, by RPBE in VASP (1 atoms): 55 s on 32 vCPUs (AMD EPYC).", "a relaxation by r²SCAN at the quick settings, in VASP, 11 runs (108 to 109 atoms): 539 to 5,994 s each on 32 vCPUs (AMD EPYC, Intel Xeon).", "the strained host, for its stiffness, by r²SCAN in VASP, 6 runs (1 atoms): 391 to 592 s each on 32 vCPUs (AMD EPYC).", "tests of the perfect cell for a distortion and a moment, by r²SCAN in VASP (108 atoms): 4,659 s on 32 vCPUs (AMD EPYC).", "a single point by r²SCAN at the final settings, and on a denser mesh with its density held, in VASP, 7 runs (108 to 109 atoms): 1,331 to 7,159 s each on 32 vCPUs (AMD EPYC, Intel Xeon).", "a search with the learned potential PET-MAD, 4 runs: 32 to 179 s each on 8 vCPUs (AMD EPYC, Intel Xeon).", "a single point by PBEsol at the final settings, in VASP, 5 runs (108 atoms): 366 to 2,318 s each on 32 vCPUs (AMD EPYC, Intel Xeon).", "a single point by RPBE at the final settings, in VASP, 5 runs (108 atoms): 449 to 2,394 s each on 32 vCPUs (AMD EPYC, Intel Xeon)."]}